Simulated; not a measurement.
{"formula": "Nb2Mn3Pt", "space_group": "P6_3/mmc", "property": "Bader charges", "method": {"name": "r²SCAN, with Bader's analysis of the density", "program": "our DFT code", "known_error": "In our tests on over 100 crystals, our DFT code's and VASP's mean charges of an element differed by 0.01 e in the median, and by about 0.3 e at most, in perchlorates, where our DFT code's match a calculation with all the electrons."}, "notes": ["Sites are numbered by element in the order of the structure's list, and are given only where an element's atoms differ by 0.05 e or more.", "A range is over the atoms of one site, which the magnetic order or its distortion makes unlike.", "A Bader charge is not an oxidation state: in a salt it's usually smaller, and in an alloy it also counts how the atoms share the space.", "Our own script averages the atoms' charges, and gives any maximum of the density on a bond between two like atoms of a non-metal or metalloid to those atoms.", "Electrons between the atoms, as in an electride, count as an atom's unless the density has a maximum there.", "The values leave out spin–orbit coupling.", "The remaining notes are on the crystal's structure and ground state.", "A non-collinear magnetic order, of which none was calculated, may be lower.", "r²SCAN can give a metal moments that are too large, or that the real one lacks, and can choose the wrong order.", "r²SCAN's large moments on Mn made several metals' volumes over 5% too large in our tests."], "caution": "The crystal's structure or ground state is in some doubt; see the notes after the results.", "structure": {"cell": {"a": 5.049, "c": 8.276}, "sites": [["Nb", "4f", "1/3", "2/3", 0.0637], ["Mn", "6h", 0.8274, 0.6548, 0.25], ["Pt", "2a", 0, 0, 0]], "relaxed_in": "r²SCAN", "starting_structure": "a calculated one from the Alexandria database"}, "values": {"mean_charges_e": {"Nb": 0.84, "Mn": 0.05, "Pt": -1.84}, "charges_of_unlike_sites_e": {"Mn": {"from": 0.0, "to": 0.09}}, "mean_basin_volumes_Å3": {"Nb": 15.8, "Mn": 12.8, "Pt": 21.3}}, "ground_state": {"method": "r²SCAN", "program": "our DFT code", "energy_above_hull_meV_per_atom": 37, "magnetic_order": "antiferromagnetic"}, "notes_on_the_results": {"notes": ["The remaining notes are on the crystal's structure and ground state.", "In its magnetic order, a distortion strains the crystal by up to 1.2% and shifts atoms by up to 0.09 Å, which is averaged out in the structure that is given."]}, "run_times": {"this_property": ["Our DFT code, r²SCAN single point with Bader charges (24 atoms, 224 k-points, spin-polarised): 3.0 min on 16 vCPUs (AMD EPYC)."]}}